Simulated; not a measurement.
{"formula": "Cu5(NH3)4(CN)6", "space_group": "P2_1/c", "property": "electric field gradients and quadrupole couplings", "method": {"name": "r²SCAN+rVV10", "program": "dft", "known_error": "In our tests on 74 crystals, none a known magnet or with a U, 83 quadrupole couplings lay typically 10% from the measured ones, but small ones can be far off, and in four salts with nearly degenerate d orbitals Fe's Mössbauer splittings were mostly 1.6 to 3 times too large."}, "notes": ["The gradients are for atoms at rest. Vzz is the tensor's principal value of largest size. A coupling is the size of eQVzz/h, for the isotope's tabulated quadrupole moment Q (Stone, IAEA, INDC(NDS)-0833, 2021). A site's number counts its element's sites in the structure's order.", "The gradients are those of the magnetic state, whose order, uneven filling of the orbitals or slight distortion can give a site a gradient or an asymmetry that the structure's symmetry forbids. Where it makes a site's atoms differ, the largest is given. An NQR line leaves out the hyperfine field of that order, which would split it.", "Our tests had no ²H, and no ¹⁴N in a molecule. Where water or a CH₃, NH₃ or NH₄ group turns, a measured coupling is an average, and can be far smaller.", "The remaining notes are on the crystal's structure and ground state.", "Without a U, the gap in r²SCAN+rVV10 of a compound with moments on an open d shell can be several times too narrow.", "r²SCAN+rVV10 can choose the wrong magnetic order, or give one to a crystal that really has none."], "caution": "The crystal's structure or ground state is in some doubt; see the notes after the results.", "structure": {"cell": {"a": 7.135, "b": 8.821, "c": 12.654, "beta": 120.45}, "sites": [["Cu", "2a", 0, 0, 0], ["Cu", "4e", 0.3266, 0.1035, 0.5403], ["Cu", "4e", 0.3602, 0.0996, 0.8019], ["C", "4e", 0.0974, 0.015, 0.6825], ["C", "4e", 0.3981, 0.1968, 0.0828], ["C", "4e", 0.4598, 0.204, 0.354], ["N", "4e", 0.0631, 0.0394, 0.3948], ["N", "4e", 0.0875, 0.6566, 0.4177], ["N", "4e", 0.1243, 0.6231, 0.6562], ["N", "4e", 0.4513, 0.07, 0.1071], ["N", "4e", 0.4718, 0.582, 0.1122], ["H", "4e", 0.0051, 0.6501, 0.6748], ["H", "4e", 0.0338, 0.1763, 0.17], ["H", "4e", 0.1271, 0.7598, 0.4595], ["H", "4e", 0.2207, 0.6201, 0.415], ["H", "4e", 0.1945, 0.7227, 0.6544], ["H", "4e", 0.2399, 0.5633, 0.7295]], "relaxed_in": "r²SCAN+rVV10", "starting_structure": "a measured one from the Crystallography Open Database"}, "values": {"sites": {"Cu1": {"Vzz_1e21_V_per_m2": -5.65, "asymmetry": 0.16, "Vzz_axis": "at 89° to its shortest bond (to N)", "isotope": "63Cu", "quadrupole_coupling_size_MHz": 30.1, "highest_NQR_line_MHz": 15.1}, "Cu2": {"Vzz_1e21_V_per_m2": 13.9, "asymmetry": 0.31, "Vzz_axis": "at 88° to its shortest bond (to C)", "isotope": "63Cu", "quadrupole_coupling_size_MHz": 74.1, "highest_NQR_line_MHz": 37.6}, "Cu3": {"Vzz_1e21_V_per_m2": 16.2, "asymmetry": 0.4, "Vzz_axis": "at 89° to its shortest bond (to C)", "isotope": "63Cu", "quadrupole_coupling_size_MHz": 86.4, "highest_NQR_line_MHz": 44.4}, "C1": {"Vzz_1e21_V_per_m2": -6.16, "asymmetry": 0.05}, "C2": {"Vzz_1e21_V_per_m2": -6.34, "asymmetry": 0.07}, "C3": {"Vzz_1e21_V_per_m2": -6.19, "asymmetry": 0.08}, "N1": {"Vzz_1e21_V_per_m2": -6.1, "asymmetry": 0.16, "isotope": "14N", "quadrupole_coupling_size_MHz": 3.01, "highest_NQR_line_MHz": 2.38}, "N2": {"Vzz_1e21_V_per_m2": -4.72, "asymmetry": 0.05, "isotope": "14N", "quadrupole_coupling_size_MHz": 2.33, "highest_NQR_line_MHz": 1.78}, "N3": {"Vzz_1e21_V_per_m2": -4.72, "asymmetry": 0.08, "isotope": "14N", "quadrupole_coupling_size_MHz": 2.33, "highest_NQR_line_MHz": 1.79}, "N4": {"Vzz_1e21_V_per_m2": -5.73, "asymmetry": 0.21, "isotope": "14N", "quadrupole_coupling_size_MHz": 2.83, "highest_NQR_line_MHz": 2.28}, "N5": {"Vzz_1e21_V_per_m2": -5.57, "asymmetry": 0.13, "isotope": "14N", "quadrupole_coupling_size_MHz": 2.76, "highest_NQR_line_MHz": 2.15}, "H1": {"Vzz_1e21_V_per_m2": 3.48, "asymmetry": 0.06, "isotope": "2H", "quadrupole_coupling_size_MHz": 0.24, "highest_NQR_line_MHz": 0.184}, "H2": {"Vzz_1e21_V_per_m2": 3.45, "asymmetry": 0.06, "isotope": "2H", "quadrupole_coupling_size_MHz": 0.238, "highest_NQR_line_MHz": 0.182}, "H3": {"Vzz_1e21_V_per_m2": 3.47, "asymmetry": 0.06, "isotope": "2H", "quadrupole_coupling_size_MHz": 0.24, "highest_NQR_line_MHz": 0.183}, "H4": {"Vzz_1e21_V_per_m2": 3.41, "asymmetry": 0.07, "isotope": "2H", "quadrupole_coupling_size_MHz": 0.235, "highest_NQR_line_MHz": 0.181}, "H5": {"Vzz_1e21_V_per_m2": 3.49, "asymmetry": 0.05, "isotope": "2H", "quadrupole_coupling_size_MHz": 0.241, "highest_NQR_line_MHz": 0.184}, "H6": {"Vzz_1e21_V_per_m2": 3.35, "asymmetry": 0.08, "isotope": "2H", "quadrupole_coupling_size_MHz": 0.231, "highest_NQR_line_MHz": 0.178}}}, "ground_state": {"method": "r²SCAN+rVV10", "program": "dft", "energy_above_hull_meV_per_atom": 170, "magnetic_order": "antiferromagnetic"}, "notes_on_the_results": {"notes": ["By Löwdin's projections, Cu1's d orbitals hold 9.35 electrons, and dxy + dx²−y² − (dxz + dyz)/2 − dz² is −0.56, with z along the axis of Vzz; Cu2's d orbitals hold 9.63 electrons, and dxy + dx²−y² − (dxz + dyz)/2 − dz² is −0.11, with z along the axis of Vzz; Cu3's d orbitals hold 9.63 electrons, and dxy + dx²−y² − (dxz + dyz)/2 − dz² is −0.12, with z along the axis of Vzz. These counts move charge from anions to cations, so they compare only between sites with like neighbours, and to about 0.03 electron. A positive imbalance makes Vzz more positive, but uneven p orbitals, which aren't counted, often outweigh it.", "The remaining notes are on the crystal's structure and ground state.", "Its volume ends 9% smaller and its cell's a ends 7% shorter than in the measured structure from which it began. The calculation leaves out thermal and zero-point expansion.", "The spins lie 7.1 Å or more apart and hardly couple, so they would be paramagnetic at all but the lowest temperatures."]}, "run_times": {"this_property": ["r²SCAN+rVV10 single point with electric field gradients (66 atoms, 72 k-points, spin-polarised): 2.2 min on 16 vCPUs (AMD EPYC).", "r²SCAN+rVV10 single point (66 atoms, 72 k-points, spin-polarised): 4.0 min on 16 vCPUs (AMD EPYC).", "Together these used 1.7 vCPU-hours."]}}